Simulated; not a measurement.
{"formula": "BaSr3O4", "space_group": "Pm-3m", "property": "surface energy and band edges", "of": {"face": "(1 1 0)", "termination": "half a plane of Sr2O2, with BaSrO2 at 1.86 Å beneath it as cut"}, "method": {"name": "r²SCAN on a slab, with HSE06 for the band edges that are marked so", "program": "dft", "known_error": "In our tests on ten faces, ionisation energies were on average 0.4 eV off in HSE06 and 0.8 in r²SCAN, and up to 1.1 and 1.7 too low (MgO), and seven faces' affinities 0.3 and 0.4 eV off on average, and up to 0.9 and 1.2; the surface energy is untested."}, "notes": ["The band edges are the crystal's own, and leave out the face's states in the gap.", "The cut leaves half of one plane on each side, and a face that ends in a whole plane can have very different values.", "The cut breaks 15.3 Sr–O (2.64 Å) and 5.1 Ba–O (2.64 Å) bonds per nm², for the two new faces together.", "The slab is bare and stoichiometric. A learned potential (PET-OMat) chose its cut and starting positions, from which r²SCAN relaxed it, with its middle held. A reconstruction may have been missed.", "The remaining notes are on the crystal's structure and ground state.", "The gap in r²SCAN is typically 20 to 30% too narrow, by our tests."], "caution": "Some of these results are doubtful; see the notes after them.", "structure": {"cell": {"a": 5.272}, "sites": [["Ba", "1a", 0, 0, 0], ["Sr", "3c", 0, 0.5, 0.5], ["O", "1b", 0.5, 0.5, 0.5], ["O", "3d", 0.5, 0, 0]], "relaxed_in": "r²SCAN", "starting_structure": "a calculated one from the Materials Project", "slab": {"atoms": 40, "thickness_A": 18.6, "surface_cell": {"a": 5.27, "b": 7.46, "gamma": 90.0}}}, "values": {"surface_energy_J_per_m2": 0.75, "ionisation_energy_eV": 3.23, "electron_affinity_eV": 0.3, "ionisation_energy_hse06_eV": 3.87, "electron_affinity_hse06_eV": -0.06, "gap_at_face_eV": 2.29, "empty_surface_states_below_conduction_bottom_eV": 0.64, "tensile_surface_stress_averaged_over_directions_N_per_m": 1.0, "outer_atoms_move_out_from_slab_middle_A": {"Sr": -0.31, "O": -0.29}}, "ground_state": {"method": "r²SCAN", "program": "dft", "energy_above_hull_meV_per_atom": 43, "magnetic_order": "none"}, "notes_on_the_results": {"notes": ["The lowest of the face's empty states lies only 0.94 eV under the vacuum level, and so may reach well outside the face.", "The remaining notes are on the crystal's structure and ground state.", "Another structure of this formula, one from Alexandria in space group Cmmm, lies 17 meV per atom below the crystal."]}, "run_times": {"this_property": ["The learned potential PET-OMat, first guess at the structure, which DFT may not use (8 atoms): 8 s on 4 vCPUs (Intel Xeon).", "The learned potential PET-OMat, screening and relaxations of candidate slabs, 3 runs (at most 128 atoms): from 44 s (7 faces) to 48 s (1 face) on 16 vCPUs, summing to 2.3 min.", "r²SCAN single point, 9 runs (cell with vacuum): from 18 s (24 atoms, 9 k-points) to 2.4 min (64 atoms, 8 k-points) on 4 vCPUs, summing to 8.2 min.", "r²SCAN single point, 5 runs (8 k-points, cell with vacuum): from 25 s (40 atoms) to 74 s (64 atoms) on 16 vCPUs (Intel Xeon), summing to 4.1 min.", "r²SCAN single point, 4 runs: from 4 s (8 atoms, 80 k-points) to 13 s (24 atoms, 16 k-points, cell with vacuum) on 4 vCPUs, summing to 29 s.", "r²SCAN relaxation in a fixed cell (24 atoms, 16 k-points, cell with vacuum, 4 steps): 21 s on 4 vCPUs (Intel Xeon 6975P-C).", "r²SCAN relaxation in a fixed cell (32 atoms, 16 k-points, cell with vacuum, 6 steps): 49 s on 4 vCPUs (Intel Xeon 6975P-C).", "r²SCAN relaxation in a fixed cell, 6 runs (cell with vacuum): from 18 s (24 atoms, 12 k-points, 5 steps) to 2.1 min (64 atoms, 8 k-points, 6 steps) on 16 vCPUs (Intel Xeon), summing to 6.1 min.", "r²SCAN single point with band energies, 4 runs (cell with vacuum): from 17 s (32 atoms, 16 k-points, bands at 17 k-points) to 2.0 min (64 atoms, 8 k-points, bands at 18 k-points) on 16 vCPUs, summing to 4.7 min.", "r²SCAN single point with band energies (8 atoms, 54 k-points, bands at 1 k-point): 3 s on 4 vCPUs (Intel Xeon 6975P-C).", "HSE06 single point, 5 runs: from 6 s (8 atoms, 54 k-points) to 2.3 min (40 atoms, 6 k-points, cell with vacuum) on 16 vCPUs (Intel Xeon), summing to 5.0 min.", "Together these used 6.6 vCPU-hours.", "These runs were for 4 cuts of its faces together."]}}